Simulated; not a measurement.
{"formula": "CoAlOsO6", "space_group": "P-31c", "property": "plasma frequency and Fermi velocity", "method": {"name": "r²SCAN+U (U = 2.3 eV on Co)", "program": "The DFT code and BoltzTraP2 26.3.1", "known_error": "In our tests on 28 metals, its plasma frequencies missed the measured ones by 13% in the median and were mostly too high, most of all in the magnets Fe and FeSn, at 1.7 and 2.6 times the measured."}, "notes": ["BoltzTraP2 interpolated the bands from 390 irreducible k-points. The sums over the Fermi surface are at 300 K, without spin–orbit coupling. The plasma frequency is Drude's, unscreened. All electrons are taken to have one mean free path λ, which isn't calculated. Correlations that make electrons heavier are left out.", "These figures depend on the U, and this method can leave a real Mott insulator metallic.", "These are the figures of the magnetic order that is given, and can change much with that order.", "The remaining notes are on the crystal's structure and ground state.", "The magnetic orders were compared without spin–orbit coupling, which is strong on Os, and can change which is lowest.", "r²SCAN+U can choose the wrong magnetic order, or give one to a crystal that really has none."], "caution": "Some of these results are doubtful; see the notes after them.", "structure": {"cell": {"a": 4.907, "c": 8.72}, "sites": [["Co", "2b", 0, 0, 0], ["Al", "2c", "1/3", "2/3", 0.25], ["Os", "2d", "2/3", "1/3", 0.25], ["O", "12i", -0.0001, 0.3535, 0.1334]], "relaxed_in": "r²SCAN+U (U = 2.3 eV on Co)", "starting_structure": "a calculated one from the Alexandria database"}, "values": {"plasma_frequency_eV": 0.53, "rms_fermi_velocity_1e5_m_per_s": 1.63, "resistivity_times_mean_free_path_1e-16_ohm_m2": 306, "lowest_plasma_frequency_eV": 0.3, "highest_plasma_frequency_eV": 0.61, "resistivity_times_mean_free_path_along_best_axis_1e-16_ohm_m2": 237, "resistivity_times_mean_free_path_along_worst_axis_1e-16_ohm_m2": 738, "spin_polarisation_of_current_percent": -100}, "ground_state": {"method": "r²SCAN+U", "program": "dft", "energy_above_hull_meV_per_atom": 97, "magnetic_order": "ferrimagnetic"}, "notes_on_the_results": {"notes": ["The plasma frequency is 0.61 eV in the ab plane and 0.30 along c, with a root mean square of 0.53.", "The resistivity times λ is 237 × 10⁻¹⁶ Ω m² in the ab plane and 738 along c, with a harmonic mean of 306.", "The mean plasma frequency is 0.00 eV for the majority spin and 0.53 eV for the minority spin, which add in squares. In these sums the two spins have 0.00 and 0.04 states per eV and atom. With one relaxation time, the current's spin polarisation is 100%, in favour of the minority spin.", "In this method it has few carriers, whose number rests on a slight overlap of the bands, so these figures are only rough.", "The remaining notes are on the crystal's structure and ground state.", "The crystal comes out as a metal with its U, which suits insulators: a U favours moments, and an order of charges or orbitals that would open a gap can be missed.", "Spin–orbit coupling takes the ground state's density of states at the Fermi level from 0.06 to 0.15 per eV per atom."]}, "run_times": {"this_property": ["r²SCAN+U single point with band energies, 5 runs (18 atoms, 600 k-points, spin-polarised): from 22 s (bands at 72 k-points) to 55 s (bands at 390 k-points) on 16 vCPUs (Intel Xeon), summing to 3.3 min.", "BoltzTraP2, band interpolation and Boltzmann transport, 3 runs (18 atoms, 8 bands): from 5 s (72 irreducible k-points) to 6 s (390 irreducible k-points) on 4 vCPUs (AMD EPYC), summing to 17 s.", "Together these used 53 vCPU-minutes."]}}